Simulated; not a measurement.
{"formula": "Ru2NiSi", "space_group": "P4/mmm", "property": "Bader charges", "method": {"name": "r²SCAN, with Bader's analysis of the density", "program": "our DFT code", "known_error": "In our tests on over 100 crystals, our DFT code's and VASP's mean charges of an element differed by 0.01 e in the median, and by about 0.3 e at most, in perchlorates, where our DFT code's match a calculation with all the electrons."}, "notes": ["A Bader charge is not an oxidation state: in a salt it's usually smaller, and in an alloy it also counts how the atoms share the space.", "Our own script averages the atoms' charges, and gives any maximum of the density on a bond between two like atoms of a non-metal or metalloid to those atoms.", "Electrons between the atoms, as in an electride, count as an atom's unless the density has a maximum there."], "values": {"mean_charges_e": {"Ru": -0.43, "Ni": 0.13, "Si": 0.73}, "mean_basin_volumes_Å3": {"Ru": 14.6, "Ni": 9.7, "Si": 9.7}}, "structure": {"cell": {"a": 4.096, "c": 2.894}, "sites": [["Ru", "2e", 0, 0.5, 0.5], ["Ni", "1a", 0, 0, 0], ["Si", "1c", 0.5, 0.5, 0]], "relaxed_in": "r²SCAN", "starting_structure": "a calculated one from the Alexandria database"}, "ground_state": {"method": "r²SCAN", "program": "our DFT code", "energy_above_hull_meV_per_atom": 63, "magnetic_order": "none"}, "run_times": {"this_property": ["Our DFT code, r²SCAN single point with Bader charges (4 atoms, 4,096 k-points): 50 s on 4 vCPUs (Intel Xeon)."]}}